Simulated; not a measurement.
{"formula": "La8FeSn2", "space_group": "C2/m", "property": "Mössbauer parameters", "of": {"nucleus": "119Sn"}, "method": {"name": "r²SCAN", "program": "dft", "known_error": "In our tests its isomer shifts missed 27 measured ones by 0.12 mm/s on average, and its splittings were typically a quarter off, and too large for tin(II)."}, "notes": ["The parameters are for atoms at rest. Velocities are for the γ ray of 23.87 keV. The splitting has the sign of eQVzz, for the excited level's tabulated quadrupole moment Q of −132 mb (Stone, IAEA, INDC(NDS)-0833, 2021).", "The hyperfine field rests on the calculated magnetic order, leaves out its orbital and dipolar parts, and isn't given as a value. At Sb in Pd₂MnSb it was 15% too large (Phys. Rev. C 13, OSTI 7362589).", "The isomer shift is against CaSnO₃ or SnO₂, from the density at the nucleus by a straight line that is fitted to the measured shifts of 27 sites. How well it ranks similar crystals hasn't been tested.", "Spin–orbit coupling is left out, which can move the gradients at and beside Sn. In our tests it moved some heavy elements' by next to nothing, and Bi's in Bi₂Se₃ by over half.", "The gradients are those of the magnetic state, whose order, uneven filling of the orbitals or slight distortion can give a site a gradient or an asymmetry that the structure's symmetry forbids.", "Where the asymmetry is near 1, the signs and Vzz's axis say little.", "The remaining notes are on the crystal's structure and ground state.", "r²SCAN puts the magnetic metals Cr, Fe and Co too low in energy beside many of their compounds, so one that has been made can seem unstable, most of all where that element is among its competing phases.", "r²SCAN can give a metal moments that are too large, or that the real one lacks, and can choose the wrong order."], "caution": "The crystal's structure or ground state is in some doubt; see the notes after the results.", "structure": {"cell": {"a": 18.837, "b": 5.654, "c": 6.846, "beta": 109.4}, "sites": [["La", "4i", 0.0843, 0, 0.7825], ["La", "4i", 0.1458, 0, 0.3584], ["La", "4i", 0.2812, 0, 0.8238], ["La", "4i", 0.4986, 0, 0.7811], ["Fe", "2a", 0, 0, 0], ["Sn", "4i", 0.3311, 0, 0.351]], "relaxed_in": "r²SCAN", "starting_structure": "a calculated one from the Alexandria database"}, "values": {"sites": {"Sn": {"isomer_shift_mm_per_s": 1.81, "quadrupole_splitting_mm_per_s": 0.39, "Vzz_1e21_V_per_m2": -4.23, "asymmetry": 0.85, "Vzz_axis": "along b", "contact_hyperfine_field_T": null}}}, "ground_state": {"method": "r²SCAN", "program": "dft", "energy_above_hull_meV_per_atom": 74, "magnetic_order": "ferromagnetic", "kind_of_order_is_decided_in_this_method": false}, "notes_on_the_results": {"notes": ["At Sn the calculation gives a contact hyperfine field of −2.6 T, counted as positive along the crystal's net spin moment.", "By Löwdin's projections, Sn's valence shell holds 1.36 s and 3.01 p electrons, of which the p orbital along the axis of Vzz holds 1.00 electrons, and the two across it 1.01 each on average. These counts move charge from anions to cations, so they compare only between sites with like neighbours, and to about 0.03 electron. In our tests an imbalance of under 0.2 electron followed the gradient poorly. In a few test crystals an s electron was worth about +3.6 mm/s of shift, and a p electron −0.4.", "The remaining notes are on the crystal's structure and ground state.", "The magnetic order is undecided, since the lowest states are too close to rank with confidence."]}, "run_times": {"this_property": ["r²SCAN single point with electric field gradients, 2 runs (11 atoms, spin-polarised): 71 s (240 k-points) and 2.4 min (576 k-points) on 16 vCPUs (AMD EPYC).", "r²SCAN single point (11 atoms, 384 k-points, spin-polarised): 2.1 min on 16 vCPUs (AMD EPYC).", "Together these used 90 vCPU-minutes."]}}